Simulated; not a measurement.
{"formula": "Zr6Co7Al16", "space_group": "Fm-3m", "property": "plasma frequency and Fermi velocity", "method": {"name": "r²SCAN", "program": "The DFT code and BoltzTraP2 26.3.1", "known_error": "In our tests on 28 metals, its plasma frequencies missed the measured ones by 13% in the median and were mostly too high, most of all in the magnets Fe and FeSn, at 1.7 and 2.6 times the measured."}, "notes": ["BoltzTraP2 interpolated the bands from 29 irreducible k-points. The sums over the Fermi surface are at 300 K, without spin–orbit coupling. The plasma frequency is Drude's, unscreened. All electrons are taken to have one mean free path λ, which isn't calculated. Correlations that make electrons heavier are left out.", "These are the figures of the magnetic order that is given, and can change much with that order.", "The remaining notes are on the crystal's structure and ground state.", "r²SCAN puts the magnetic metals Cr, Fe and Co too low in energy beside many of their compounds, so one that has been made can seem unstable, most of all where that element is among its competing phases.", "r²SCAN can give a metal moments that are too large, or that the real one lacks, and can choose the wrong order."], "structure": {"cell": {"a": 12.005}, "sites": [["Zr", "24e", 0.3009, 0, 0], ["Co", "4a", 0, 0, 0], ["Co", "24d", 0, 0.25, 0.25], ["Al", "32f", 0.1184, 0.1184, 0.1184], ["Al", "32f", 0.3332, 0.3332, 0.3332]], "relaxed_in": "r²SCAN", "starting_structure": "a calculated one from the Materials Project"}, "values": {"plasma_frequency_eV": 2.31, "rms_fermi_velocity_1e5_m_per_s": 2.61, "resistivity_times_mean_free_path_1e-16_ohm_m2": 27.9, "spin_polarisation_of_current_percent": 33}, "ground_state": {"method": "r²SCAN", "program": "dft", "energy_above_hull_meV_per_atom": 4, "magnetic_order": "ferrimagnetic"}, "notes_on_the_results": {"notes": ["The mean plasma frequency is 1.88 eV for the majority spin and 1.34 eV for the minority spin, which add in squares. In these sums the two spins have 0.15 and 0.30 states per eV and atom, with root-mean-square velocities of 3.64 and 1.86 × 10⁵ m/s. With one relaxation time, the current's spin polarisation is 33%, in favour of the majority spin."]}, "run_times": {"this_property": ["r²SCAN single point with band energies, 3 runs (29 atoms, 6×6×6 k-mesh, spin-polarised): from 27 s (bands at 16 k-points) to 91 s (bands at 320 k-points) on 16 vCPUs (AMD EPYC), summing to 2.4 min.", "BoltzTraP2, band interpolation and Boltzmann transport, 2 runs (29 atoms, 17 bands): 5 s (29 irreducible k-points) and 6 s (16 irreducible k-points) on 4 vCPUs (AMD EPYC).", "Together these used 39 vCPU-minutes."]}}